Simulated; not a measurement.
{"formula": "Ba3YRu2O9", "space_group": "P6_3/mmc", "property": "electric field gradients and quadrupole couplings", "method": {"name": "r²SCAN", "program": "dft", "known_error": "In our tests on 74 crystals, none a known magnet or with a U, 83 quadrupole couplings lay typically 10% from the measured ones, but small ones can be far off, and in four salts with nearly degenerate d orbitals Fe's Mössbauer splittings were mostly 1.6 to 3 times too large."}, "notes": ["The gradients are for atoms at rest. Vzz is the tensor's principal value of largest size. A coupling is the size of eQVzz/h, for the isotope's tabulated quadrupole moment Q (Stone, IAEA, INDC(NDS)-0833, 2021). A site's number counts its element's sites in the structure's order.", "The gradients are those of the magnetic state, whose order, uneven filling of the orbitals or slight distortion can give a site a gradient or an asymmetry that the structure's symmetry forbids. Where it makes a site's atoms differ, the largest is given. An NQR line leaves out the hyperfine field of that order, which would split it.", "The remaining notes are on the crystal's structure and ground state.", "r²SCAN can choose the wrong magnetic order, or give one to a crystal that really has none."], "caution": "The crystal's structure or ground state is in some doubt; see the notes after the results.", "structure": {"cell": {"a": 5.911, "c": 14.463}, "sites": [["Ba", "2b", 0, 0, 0.25], ["Ba", "4f", "1/3", "2/3", 0.0982], ["Y", "2a", 0, 0, 0], ["Ru", "4f", "1/3", "2/3", 0.6617], ["O", "6h", 0.5111, 0.0222, 0.25], ["O", "12k", 0.1757, 0.3514, 0.5886]], "relaxed_in": "r²SCAN", "starting_structure": "a calculated one from the Materials Project"}, "values": {"sites": {"Ba1": {"Vzz_1e21_V_per_m2": 2.01, "asymmetry": 0.0, "isotope": "137Ba", "quadrupole_coupling_size_MHz": 11.4, "highest_NQR_line_MHz": 5.72}, "Ba2": {"Vzz_1e21_V_per_m2": 0.87, "asymmetry": 0.0, "isotope": "137Ba", "quadrupole_coupling_size_MHz": 4.98, "highest_NQR_line_MHz": 2.49}, "Y": {"Vzz_1e21_V_per_m2": 0.56, "asymmetry": 0.0}, "Ru": {"Vzz_1e21_V_per_m2": -9.57, "asymmetry": 0.0, "isotope": "101Ru", "quadrupole_coupling_size_MHz": 106, "highest_NQR_line_MHz": 31.9}, "O1": {"Vzz_1e21_V_per_m2": -5.39, "asymmetry": 0.01, "Vzz_axis": "at right angles to c", "isotope": "17O", "quadrupole_coupling_size_MHz": 3.33, "highest_NQR_line_MHz": 1.0}, "O2": {"Vzz_1e21_V_per_m2": 5.36, "asymmetry": 0.36, "Vzz_axis": "towards a neighbouring Ru", "isotope": "17O", "quadrupole_coupling_size_MHz": 3.32, "highest_NQR_line_MHz": 0.972}}}, "ground_state": {"method": "r²SCAN", "program": "dft", "energy_above_hull_meV_per_atom": 0, "magnetic_order": "antiferromagnetic"}, "notes_on_the_results": {"notes": ["By Löwdin's projections, O1's p orbital along the axis of Vzz holds 1.73 electrons, and the two across it 1.60 each on average; O2's p orbital along the axis of Vzz holds 1.54 electrons, and the two across it 1.70 each on average. These counts move charge from anions to cations, so they compare only between sites with like neighbours, and to about 0.03 electron. In our tests an imbalance of under 0.2 electron followed the gradient poorly.", "The remaining notes are on the crystal's structure and ground state.", "Without a U, the gap in r²SCAN of a compound with moments on an open d shell can be several times too narrow.", "The ground state leaves out spin–orbit coupling, which is strong on Ru, and can change or remove the moments, and with them the order and any gap."]}, "run_times": {"this_property": ["r²SCAN single point with electric field gradients (30 atoms, 147 k-points, spin-polarised): 38 s on 16 vCPUs (AMD EPYC).", "r²SCAN single point (30 atoms, 147 k-points, spin-polarised): 53 s on 16 vCPUs (AMD EPYC).", "Together these used 24 vCPU-minutes."]}}